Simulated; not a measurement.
{"reaction": "[Ba(C₂HO₄)(H₂O)₇]⁺ + H₂O ⇌ [Ba(C₂O₄)(H₂O)₈] + H⁺", "what": "Loss of a proton from Ba(II) with 1 × oxalate, at a net charge of +1", "ligand": {"name": "oxalate", "as_a_neutral_molecule": "C₂H₂O₄", "SMILES_without_its_movable_protons,_and_with_its_donors_numbered": "[O-:1]C(=[O:2])C([O-:3])=[O:4]"}, "about": "An equilibrium in water at 25 °C and infinite dilution, of the sort that decides what wet etches, cleans and polishes dissolve and keep in solution. A complex here has one central atom, and is given in its lowest form found, with whatever number of bound waters that has. Ions and ligands are crossed to fill series, so many of these species would really precipitate, polymerise or react further, or form too slowly to be seen, and none of that is considered.", "series": ["Loss of a proton from M(II) with 1 × oxalate, at a net charge of +1", "Loss of a proton from Ba(II) with 1 × L, at a net charge of +1", "Loss of a proton from Ba(II) with n × oxalate, at a net charge of +3 − 2n", "Loss of a proton from Ba(II) with 1 × oxalate, at a net charge of q"], "method": {"solvent": "There are two models of the water, both inside a continuum. The fuller one gives each solute 12 explicit outer waters, beyond any that are bound to its centre. The other has no outer waters. The continuum has no hydrogen bonds, and hydrates small or highly charged ions too weakly, so without outer waters a reaction that neutralises charge is often too favourable by many powers of ten.", "structures": "The learned potential OrbMol-v2, with a cheap continuum and corrections from DFT, searched the number of bound waters, the donors, the protons' places, the shape and the conformation. The lowest forms were then relaxed in B3LYP-D4 by PySCF, in C-PCM water with SMD's radii, with def2-SVP on H to F, def2-TZVP on heavier atoms (less the main groups' f functions), and diffuse functions on N, chalcogens and halogens. They were ranked by their free energy in ωB97M-V, the main method, less 8 kJ/mol for each bound water, which is our estimate of its gain from outer waters. The lowest was given outer waters, as were any close second and any likely form with one or two more bound waters, which may last only among outer ones. The lowest of those was then taken, by that method and the potential's vibrations, or by DFT's own where those were in doubt. It's used in every method. The model with no outer waters uses the form from which that cluster was begun, which needn't be its own lowest. Except under its clusters, a species is described below as it is with no outer waters.", "outer_waters": "The learned potential searched about 250 arrangements of the outer waters on that form, and B3LYP-D4 relaxed the whole of the likeliest cluster in which the solute keeps its protons and ligands. Its vibrations are from one-sided differences of DFT's forces, less the potential's estimate of their anharmonic error. A solute X has the chemical potential of X(H₂O)₁₂, less that of (H₂O)₁₂ at a twelfth of the liquid's concentration. One minimum so stands for the liquid's many arrangements. Bound waters may come off as it relaxes, which leaves more than 12 outer ones, and those further ones are subtracted at water's own chemical potential. The solute's conformation isn't searched again among the waters, so it may keep an inner hydrogen bond that they would really open. A free ligand, or an ion with only water's ligands, usually has the mean of two or three independent searches. Any CCSD(T) value with outer waters is ωB97M-V's, plus what CCSD(T) changes in the reaction without them, in which each proton is for this counted as H₃O⁺ less H₂O. There is none if a species has another form among the waters.", "free_energies": "All methods share the terms for nuclear motion: a rigid rotor with B3LYP-D4's unscaled harmonic vibrations, from differences of its forces, with Grimme's free-rotor entropy for modes under about 100 cm⁻¹. Small imaginary wavenumbers, which waters' nearly free turns often give, count as real. The terms include the spin's multiplicity and the symmetry number, which for a complex and its clusters is that of its donors on the nearest ideal polyhedron, halved if it's chiral and its ligand isn't. A linear complex has the whole molecule's, if that is larger. Other forms, conformers and orbital degeneracy aren't counted. Solutes are at 1 mol/L, and water is the pure liquid.", "energies": "Final energies are single points by PySCF, in the def2-TZVPD basis with density fitting, in SMD's continuum of water at 25 °C, with SMD18's radii for Br and I and at least 2 Å for each metal. Elements past Kr have def2's scalar-relativistic core potentials, and there is no other relativity, no spin–orbit coupling and no counterpoise correction. The second continuum is C-PCM, with 1.2 times the van der Waals radii (1.32 Å for H, and at least 2.4 Å for metals) and no surface tensions. The values in a vacuum are on the same structures. There most ions with two or more negative charges don't bind their last electrons, which only the basis holds in. Ba's radius in SMD is set to 2.68 Å, from Mantina and colleagues (doi:10.1021/jp8111556), in place of PySCF's default of 2.49 Å.", "water": "With outer waters, a water molecule's chemical potential is the step from (H₂O)₁₂ to (H₂O)₁₃, by the means of about 16 searches of each. Without them, it's that of one molecule in the continuum, at 55.34 mol/L.", "protons": "With outer waters, the proton's chemical potential is calculated, as the step from (H₂O)₁₂ to H⁺(H₂O)₁₂. Without them it isn't calculated: its hydration free energy is −1112.5 kJ/mol, which Tissandier and colleagues derived from measurements (as given by Kelly, Cramer and Truhlar, J. Phys. Chem. B 111, 408).", "properties": "Charges, spins and Wiberg's bond orders are of ωB97M-V's orbitals in SMD, in intrinsic atomic orbitals that are built on the free atoms' Hartree–Fock orbitals. The frontier levels are that calculation's too, where the lowest empty one is often a diffuse state, and the dipole is about the centre of mass.", "tests": "Of 464 species that were searched again with twice the starts, 13 came out over 14 kJ/mol lower with outer waters, which is 2.5 powers of ten in a constant, and 13 as much higher. The largest fall was 25 kJ/mol. Of 925 searches of outer waters on ions that had several, 1 ended over 25 kJ/mol above their middle one, or the lower of two. Such a stray is left out, but wouldn't be noticed in a complex with a ligand, which nearly always has only one. In 189 reactions with no outer waters, ωB97M-V/def2-QZVPPD was 2.9 kJ/mol from the main method on average (4.2% of their free energies' mean size). In 189 reactions with no outer waters, ωB97M-V by Psi4 was 0.9 kJ/mol from the main method on average (1.3% of their free energies' mean size).", "runs": "The runs below include those on rival forms, whose warnings needn't apply to the forms that are used."}, "results": [{"model": "with 12 outer waters", "equation": "[Ba(C₂HO₄)(H₂O)₇]⁺ + H₂O ⇌ [Ba(C₂O₄)(H₂O)₈] + H⁺", "known_error": "Against 183 pKa values of complexes and oxoacids that were measured, or follow from measured constants, ωB97M-V's values with 12 outer waters were 1.6 powers of ten off on average (26% of their mean size), with a mean error of −0.3. The other methods' average misses were: PBE0-D3(BJ) 2.2, r²SCAN-D4 2.6, CCSD(T) 2.1 (on 81). Between like-charged cases that differ only in the ion or the ligand, the 1548 changes were off by 55% of their measured mean size, and 90% of the 1221 of a power of ten or more had the right sign. Within one oxidation state, the 563 changes were off by 80% of their measured mean size, and 85% of the 362 of a power of ten or more had the right sign. The check of ωB97M-V, whose marks were 2 powers of ten, 50% and 85%, was missed. For the 50 with this case's charges, the mean error was −0.1, with a standard deviation of 2.5. For the 4 with this ion, the mean error was −0.5. Too few have this ligand to give an error for those.", "scatter": "Independent searches of one solute's outer waters scatter by about 6 kJ/mol, which here is a standard deviation of about 1.4 in the value.", "pKa": {"ωB97M-V": 4.1, "PBE0-D3(BJ)": 3.1, "r²SCAN-D4": 2.2}, "agreement": "The 3 methods agree in sign, and span 1.9, or 46% of ωB97M-V's value. They share the structures and the model of the water, whose errors aren't in that spread."}, {"model": "with no outer waters", "equation": "[Ba(C₂HO₄)(H₂O)₇]⁺ + H₂O ⇌ [Ba(C₂O₄)(H₂O)₈] + H⁺", "known_error": "Against 184 pKa values of complexes and oxoacids that were measured, or follow from measured constants, ωB97M-V's values with no outer waters were 3.7 powers of ten off on average (61% of their mean size), with a mean error of −1.6. The other methods' average misses were: PBE0-D3(BJ) 3.7, r²SCAN-D4 3.6, LC-ωPBE-D3(BJ) 3.8, CCSD(T) 4.3 (on 98). Between like-charged cases that differ only in the ion or the ligand, the 1583 changes were off by 91% of their measured mean size, and 87% of the 1256 of a power of ten or more had the right sign. Within one oxidation state, the 564 changes were off by 118% of their measured mean size, and 85% of the 363 of a power of ten or more had the right sign. The check of ωB97M-V, whose marks were 2 powers of ten, 50% and 85%, was missed. For the 50 with this case's charges, the mean error was −2.6, with a standard deviation of 3.1. For the 4 with this ion, the mean error was −2.1. Too few have this ligand to give an error for those.", "pKa": {"ωB97M-V": 7.5, "PBE0-D3(BJ)": 9.2, "r²SCAN-D4": 7.7, "LC-ωPBE-D3(BJ)": 10.6}, "agreement": "The 4 methods agree in sign, and span 3.1, or 41% of ωB97M-V's value. They share the structures and the model of the water, whose errors aren't in that spread.", "in_another_continuum": {"ωB97M-V in C-PCM": 8.5}}], "free_energy's_parts_kJ_per_mol": {"ωB97M-V energy in a vacuum": 1134.5, "ωB97M-V SMD solvation": 17.4, "the protons' cited hydration": -1112.5, "B3LYP-D4 nuclear motion, with spin and symmetry": 3.5, "total with no outer waters": 42.9, "ωB97M-V change to the model with outer waters": -19.6, "total with 12 outer waters": 23.3}, "species": [{"species": "[Ba(C₂HO₄)(H₂O)₇]⁺", "spin": "singlet", "coordination_number": 9, "shape": "tricapped trigonal prismatic", "bonds_to_the_centre": [{"donor": "carboxyl O of C₂HO₄", "B3LYP-D4_lengths_Å": [2.778, 2.881], "ωB97M-V_bond_orders": [0.05, 0.04]}, {"donor": "H₂O", "B3LYP-D4_lengths_Å": [2.816, 2.831, 2.833, 2.834, 2.836, 2.875, 2.903], "ωB97M-V_bond_orders": [0.04, 0.04, 0.04, 0.04, 0.04, 0.04, 0.03]}], "ωB97M-V_charges_e": {"Ba": 1.81, "C₂HO₄": -0.94, "H₂O, on average": 0.02}, "the_ligands'_movable_protons_are_on": {"carboxyl O": 1}, "most_positive_proton": {"on": "O", "ωB97M-V_charge_e": 0.432, "B3LYP-D4_bond_length_Å": 0.985}, "ωB97M-V_levels_eV": {"highest filled": -10.172, "lowest empty": 0.288}, "ωB97M-V_dipole_D": 19.36, "ωB97M-V_SMD_solvation_energy_kJ_per_mol": -381.2, "B3LYP-D4_zero_point_energy_kJ_per_mol": 518.4, "symmetry_number": 0.5, "searched": {"relaxations by the learned potential": 220, "constitutions ranked by DFT": 32, "forms that DFT began to relax": 9}, "other_forms": [{"form": "[Ba(C₂HO₄)(H₂O)₆]⁺", "spin": "singlet", "shape": "dodecahedral", "donors": {"carboxyl O of C₂HO₄": 2, "H₂O": 6}, "the_ligands'_movable_protons_are_on": {"carboxyl O": 1}, "free_energy_above_it_with_no_outer_waters_kJ_per_mol": {"ωB97M-V": 3.2, "PBE0-D3(BJ)": 0.4, "r²SCAN-D4": 4.4, "LC-ωPBE-D3(BJ)": -1.3}}, {"form": "[Ba(C₂HO₄)(H₂O)₈]⁺", "spin": "singlet", "shape": "tricapped trigonal prismatic", "donors": {"carboxyl O of C₂HO₄": 1, "H₂O": 8}, "the_ligands'_movable_protons_are_on": {"carboxyl O": 1}, "free_energy_above_it_with_no_outer_waters_kJ_per_mol": {"ωB97M-V": 20.4, "PBE0-D3(BJ)": 19.6, "r²SCAN-D4": 16.2, "LC-ωPBE-D3(BJ)": 24.5}}], "B3LYP-D4_harmonic_wavenumbers_cm⁻¹": "3 13 18 25 28 36 39 45 49 52 57 58 64 67 70 76 81 84 91 94 98 113 116 121 132 137 145 157 159 168 175 183 186 193 199 207 210 218 269 283 287 295 301 316 320 336 435 482 484 567 694 719 846 861 1200 1317 1426 1561 1573 1575 1576 1578 1579 1580 1685 1784 3544 3694 3766 3768 3769 3769 3771 3772 3828 3844 3846 3848 3850 3850 3852", "B3LYP-D4_atoms_Å": "Ba 0.000 0.000 0.000; O 2.703 -0.993 3.918; C 1.901 -0.879 2.969; O 1.973 -0.157 1.950; C 0.621 -1.774 3.081; O -0.263 -1.786 2.245; O 0.577 -2.523 4.165; O 0.988 -2.573 -0.653; O -0.481 -0.041 -2.834; O -2.387 -1.485 -0.157; O -2.080 1.641 -1.185; O 2.492 0.298 -1.310; O 0.765 2.729 0.098; O -1.348 1.177 2.199; H 1.396 -2.336 4.678; H 1.466 -2.756 -1.477; H 0.486 -3.383 -0.473; H -1.277 0.519 -2.775; H -0.750 -0.817 -3.348; H -2.596 -2.241 0.412; H -2.992 -1.563 -0.911; H -1.990 2.605 -1.249; H -3.016 1.493 -0.977; H 2.609 0.623 -2.216; H 3.292 0.579 -0.840; H 0.353 3.337 0.731; H 1.707 2.962 0.112; H -1.736 0.615 2.887; H -1.971 1.912 2.098", "forms_compared_with_outer_waters": {"about": "Each is from its own search, and as DFT left it. Their free energies are by ωB97M-V and the learned potential's vibrations, and are unsure by about 10 kJ/mol. ", "forms": [{"form": "[Ba(C₂HO₄)(H₂O)₇]⁺", "spin": "singlet", "shape": "tricapped trigonal prismatic", "donors": {"carboxyl O of C₂HO₄": 2, "H₂O": 7}, "the_ligands'_movable_protons_are_on": {"carboxyl O": 1}, "free_energy_kJ_per_mol": 0}, {"form": "[Ba(C₂HO₄)(H₂O)₈]⁺", "spin": "singlet", "shape": "tricapped trigonal prismatic", "donors": {"carboxyl O of C₂HO₄": 1, "H₂O": 8}, "the_ligands'_movable_protons_are_on": {"carboxyl O": 1}, "free_energy_kJ_per_mol": 12}]}, "its_clusters_with_outer_waters": [{"hydrogen_bonds_given_to_the_outer_waters": 13, "hydrogen_bonds_taken_from_them": 6, "ωB97M-V_charge_on_them_e": 0.37, "B3LYP-D4_bonds_to_the_centre_Å": {"carboxyl O of C₂HO₄": [2.818, 2.902], "H₂O": [2.814, 2.856, 2.875, 2.885, 2.885, 2.92, 2.926]}, "ωB97M-V_chemical_potential_less_that_with_no_outer_waters_kJ_per_mol": 16.4}], "the_first_cluster's_B3LYP-D4_atoms_Å": "Ba 0.000 0.000 0.000; O 3.400 -0.493 3.483; C 2.478 -0.570 2.651; O 2.367 -0.020 1.530; C 1.281 -1.485 3.067; O 0.305 -1.662 2.359; O 1.406 -2.052 4.246; O 0.676 -2.680 -0.532; O -1.352 -0.434 -2.511; O -2.464 -1.560 -0.236; O -2.224 1.870 -0.294; O 2.272 0.108 -1.775; O 0.956 2.675 -0.442; O -0.578 1.295 2.478; H 2.267 -1.760 4.625; H 1.126 -2.848 -1.384; H -0.047 -3.331 -0.440; H -1.747 0.409 -2.827; H -0.821 -0.779 -3.266; H -2.289 -2.516 -0.085; H -2.347 -1.410 -1.197; H -2.398 2.022 -1.250; H -3.030 1.433 0.063; H 2.104 0.560 -2.644; H 2.937 0.661 -1.317; H 0.487 3.257 0.199; H 1.911 2.675 -0.218; H -1.424 0.943 2.849; H -0.753 2.235 2.267; O -2.204 -2.555 3.179; H -2.649 -2.857 2.372; H -1.284 -2.362 2.897; O 2.179 -2.394 -2.850; H 2.431 -1.534 -2.432; H 3.007 -2.823 -3.113; O 0.330 -1.271 -4.522; H 1.016 -1.804 -4.051; H 0.060 -1.791 -5.294; O -0.935 3.768 1.205; H -1.327 4.653 1.378; H -1.571 3.267 0.643; O 1.664 1.187 -4.197; H 1.073 1.913 -3.893; H 1.085 0.442 -4.460; O -2.262 2.130 -3.034; H -1.416 2.636 -3.127; H -2.900 2.534 -3.641; O -1.938 6.290 1.784; H -2.816 6.265 2.197; H -2.053 6.861 1.008; O -1.622 -4.175 0.153; H -1.552 -4.496 1.066; H -2.025 -4.905 -0.343; O -2.945 0.153 3.356; H -2.717 -0.805 3.375; H -3.480 0.243 2.536; O -4.155 0.251 0.847; H -3.693 -0.529 0.451; H -5.094 0.153 0.629; O 3.586 1.864 0.038; H 3.350 1.216 0.746; H 4.463 2.209 0.259; O 0.212 3.218 -2.995; H 0.399 4.140 -3.227; H 0.521 3.099 -2.058"}, {"species": "[Ba(C₂O₄)(H₂O)₈]", "spin": "singlet", "coordination_number": 9, "shape": "tricapped trigonal prismatic", "bonds_to_the_centre": [{"donor": "carboxyl O of C₂O₄", "B3LYP-D4_lengths_Å": [2.793], "ωB97M-V_bond_orders": [0.05]}, {"donor": "H₂O", "B3LYP-D4_lengths_Å": [2.809, 2.815, 2.828, 2.867, 2.876, 2.878, 2.881, 3.009], "ωB97M-V_bond_orders": [0.04, 0.04, 0.04, 0.03, 0.04, 0.04, 0.04, "under 0.03"]}], "ωB97M-V_charges_e": {"Ba": 1.82, "C₂O₄": -1.76, "H₂O, on average": -0.01}, "most_positive_proton": {"on": "O", "ωB97M-V_charge_e": 0.423, "B3LYP-D4_bond_length_Å": 0.97}, "ωB97M-V_levels_eV": {"highest filled": -9.235, "lowest empty": 0.31}, "ωB97M-V_dipole_D": 35.82, "ωB97M-V_SMD_solvation_energy_kJ_per_mol": -394.7, "B3LYP-D4_zero_point_energy_kJ_per_mol": 559.5, "symmetry_number": 1, "searched": {"relaxations by the learned potential": 220, "constitutions ranked by DFT": 32, "forms that DFT began to relax": 9}, "other_forms": [{"form": "[Ba(C₂O₄)(H₂O)₇]", "spin": "singlet", "shape": "dodecahedral", "donors": {"carboxyl O of C₂O₄": 1, "H₂O": 7}, "free_energy_above_it_with_no_outer_waters_kJ_per_mol": {"ωB97M-V": -10.0, "PBE0-D3(BJ)": -12.6, "r²SCAN-D4": -7.8, "LC-ωPBE-D3(BJ)": -15.6}}, {"form": "[Ba(C₂O₄)(H₂O)₅]", "spin": "singlet", "shape": "pentagonal bipyramidal", "donors": {"carboxyl O of C₂O₄": 2, "H₂O": 5}, "free_energy_above_it_with_no_outer_waters_kJ_per_mol": {"ωB97M-V": -15.1, "PBE0-D3(BJ)": -15.5, "r²SCAN-D4": -4.2, "LC-ωPBE-D3(BJ)": -26.0}}], "B3LYP-D4_harmonic_wavenumbers_cm⁻¹": "6i 25 29 39 40 41 46 50 55 60 63 67 71 74 82 85 88 96 102 113 130 132 136 151 160 167 172 184 187 199 204 204 209 218 221 230 233 238 253 294 301 304 320 330 337 353 359 448 457 484 508 514 586 745 746 825 837 877 908 1340 1502 1562 1563 1566 1576 1578 1578 1589 1599 1606 1613 3218 3297 3616 3664 3716 3766 3766 3768 3821 3822 3823 3825 3830 3844 3846 3848", "B3LYP-D4_atoms_Å": "Ba 0.000 0.000 0.000; O 0.874 2.592 -0.564; C 0.558 3.485 0.266; O -0.626 3.801 0.576; C 1.712 4.212 1.007; O 2.563 3.464 1.570; O 1.714 5.464 0.999; O -0.332 -2.660 -1.016; O -2.563 -1.301 0.190; O -0.936 0.415 -2.690; O 0.146 -1.832 2.125; O 2.319 -0.678 -1.445; O -2.163 1.956 -0.741; O 2.249 0.780 1.526; O -1.013 1.431 2.280; H -1.298 -2.693 -0.896; H -0.182 -2.903 -1.942; H -3.338 -0.903 -0.237; H -2.891 -1.623 1.044; H -1.432 -0.238 -3.204; H -1.605 1.042 -2.348; H 0.561 -1.652 2.982; H 0.246 -2.787 1.994; H 3.117 -0.135 -1.350; H 2.301 -0.932 -2.381; H -1.719 2.726 -0.299; H -3.036 1.879 -0.327; H 2.366 0.482 2.440; H 2.376 1.768 1.554; H -1.100 2.359 1.991; H -1.890 1.194 2.619", "forms_compared_with_outer_waters": {"about": "Each is from its own search, and as DFT left it. Their free energies are by ωB97M-V and the learned potential's vibrations, and are unsure by about 10 kJ/mol. ", "forms": [{"form": "[Ba(C₂O₄)(H₂O)₈]", "spin": "singlet", "shape": "capped square antiprismatic", "donors": {"carboxyl O of C₂O₄": 1, "H₂O": 8}, "free_energy_kJ_per_mol": 0}, {"form": "[Ba(C₂O₄)(H₂O)₇]", "spin": "singlet", "shape": "dodecahedral", "donors": {"carboxyl O of C₂O₄": 1, "H₂O": 7}, "free_energy_kJ_per_mol": 12}]}, "its_clusters_with_outer_waters": [{"hydrogen_bonds_given_to_the_outer_waters": 12, "hydrogen_bonds_taken_from_them": 9, "ωB97M-V_charge_on_them_e": 0.05, "B3LYP-D4_bonds_to_the_centre_Å": {"carboxyl O of C₂O₄": [2.846], "H₂O": [2.852, 2.879, 2.88, 2.886, 2.886, 2.9, 2.937, 2.941]}, "ωB97M-V_chemical_potential_less_that_with_no_outer_waters_kJ_per_mol": -1.2}], "the_first_cluster's_B3LYP-D4_atoms_Å": "Ba 0.000 0.000 0.000; O 0.947 2.677 -0.192; C 0.855 3.393 0.836; O -0.215 3.654 1.459; C 2.170 3.957 1.427; O 3.065 3.102 1.692; O 2.263 5.193 1.611; O 0.126 -2.581 -1.395; O -2.196 -1.549 1.053; O -1.804 -0.142 -2.240; O 1.128 -2.196 1.484; O 1.629 0.234 -2.329; O -2.006 2.095 0.019; O 2.613 0.474 1.130; O -0.438 1.084 2.699; H -0.119 -2.502 -2.341; H 1.059 -2.879 -1.370; H -2.941 -1.454 0.417; H -1.911 -2.492 1.007; H -1.492 -0.716 -2.972; H -1.941 0.762 -2.607; H 1.614 -1.963 2.308; H 0.512 -2.920 1.690; H 2.522 -0.063 -2.021; H 1.393 -0.374 -3.046; H -1.536 2.762 0.573; H -2.872 1.899 0.449; H 2.778 -0.028 1.957; H 2.785 1.427 1.344; H -0.504 2.043 2.519; H -1.344 0.796 2.962; O 0.343 6.948 0.751; H 0.841 7.753 0.549; H 1.026 6.302 1.061; O 2.738 -3.088 -0.549; H 2.266 -2.856 0.289; H 3.160 -3.945 -0.391; O 1.215 0.683 4.831; H 0.676 0.341 5.560; H 0.574 0.858 4.094; O -2.140 2.550 -2.650; H -3.024 2.848 -2.908; H -2.151 2.525 -1.659; O 2.665 -1.107 3.441; H 3.413 -1.484 3.927; H 2.186 -0.507 4.071; O -0.719 -2.010 -3.996; H -1.301 -2.612 -4.487; H -0.054 -1.718 -4.640; O 5.409 3.944 2.817; H 5.891 3.125 3.005; H 4.556 3.646 2.412; O -4.406 1.219 1.058; H -4.038 0.812 1.872; H -4.413 0.489 0.401; O -4.038 -0.815 -0.848; H -4.660 -1.380 -1.330; H -3.304 -0.599 -1.479; O 3.909 -0.602 -1.050; H 3.646 -1.540 -0.925; H 3.578 -0.165 -0.229; O -1.003 -3.983 0.669; H -1.474 -4.805 0.471; H -0.656 -3.648 -0.193; O -2.919 -0.004 3.117; H -2.684 -0.732 2.484; H -3.201 -0.434 3.938"}], "run_times": ["a search by a learned potential (OrbMol-v2, with a cheap continuum), with single points and forces by B3LYP-D4 in C-PCM water in PySCF, 2 runs (31 to 32 atoms): 1,038 to 1,113 s each on 16 vCPUs (Intel Xeon).", "relaxation of the likeliest forms by B3LYP-D4 in C-PCM water, in PySCF, 3 runs (31 to 32 atoms): 335 to 2,811 s each on 16 vCPUs (AMD EPYC, Intel Xeon).", "a search by a learned potential (OrbMol-v2, with a cheap continuum), with single points by B3LYP-D4 in C-PCM water in PySCF (3 atoms): 18 s on 8 vCPUs (AMD EPYC).", "relaxation of the likeliest forms by B3LYP-D4 in C-PCM water, in PySCF (3 atoms): 17 s on 4 vCPUs (AMD EPYC).", "vibrations by B3LYP-D4 in C-PCM water, in PySCF (3 atoms): 5 s on 4 vCPUs (AMD EPYC).", "def2-TZVPD single points in PySCF, in four functionals in SMD water, and in ωB97M-V also in C-PCM and a vacuum, 5 runs (3 to 26 atoms): 11 to 1,624 s each on 4 vCPUs (AMD EPYC, Intel Xeon).", "def2-TZVPD single points in PySCF, in four functionals in SMD water, and in ωB97M-V also in C-PCM and a vacuum, 5 runs (28 to 32 atoms): 575 to 1,461 s each on 8 vCPUs (AMD EPYC, Intel Xeon).", "vibrations by B3LYP-D4 in C-PCM water, in PySCF, 6 runs (22 to 31 atoms): 829 to 2,336 s each on 16 vCPUs (AMD EPYC).", "vibrations by B3LYP-D4 in C-PCM water, in PySCF (32 atoms): 1,800 s on 32 vCPUs (AMD EPYC).", "a search of outer waters by a learned potential (OrbMol-v2, with a cheap continuum), 4 runs (64 to 68 atoms): 858 to 1,591 s each on 32 vCPUs (AMD EPYC, Intel Xeon).", "relaxation with outer waters by B3LYP-D4 in C-PCM water, in PySCF, 4 runs (64 to 68 atoms): 866 to 1,870 s each on 32 vCPUs (AMD EPYC, Intel Xeon).", "def2-TZVPD single points in PySCF, in three functionals in SMD water, 4 runs (64 to 68 atoms): 1,077 to 1,722 s each on 32 vCPUs (AMD EPYC, Intel Xeon).", "vibrations with outer waters by B3LYP-D4 in C-PCM water, in PySCF, 8 runs (65 to 67 atoms): 3,345 to 6,362 s each on 32 vCPUs (AMD EPYC, Intel Xeon)."]}